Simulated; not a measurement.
{"formula": "IrHgIn3", "space_group": "Pm-3m", "property": "Mössbauer parameters", "of": {"nucleus": "193Ir"}, "method": {"name": "r²SCAN", "program": "dft", "known_error": "In our tests its isomer shifts missed 7 measured ones by 0.12 mm/s on average, of a range of 2.5, but none was in an alloy."}, "notes": ["The parameters are for atoms at rest. They are calculated with harder PAW data than usual. Velocities are for the γ ray of 73 keV.", "The isomer shift is against Ir metal, from the density at the nucleus by a straight line that is fitted to the measured shifts of 7 sites. So few sites make the known error itself unsure, and five of them are complex ions, which we calculated in salts of our own choice.", "The values leave out spin–orbit coupling."], "values": {"sites": {"Ir": {"isomer_shift_mm_per_s": 0.12, "quadrupole_splitting_mm_per_s": 0}}}, "structure": {"cell": {"a": 5.169}, "sites": [["Ir", "1a", 0, 0, 0], ["Hg", "1b", 0.5, 0.5, 0.5], ["In", "3d", 0.5, 0, 0]], "relaxed_in": "r²SCAN", "starting_structure": "a calculated one from the Open Quantum Materials Database"}, "ground_state": {"method": "r²SCAN", "program": "dft", "energy_above_hull_meV_per_atom": 0, "magnetic_order": "none"}, "notes_on_the_results": {"notes": ["By Löwdin's projections, Ir's d orbitals hold 8.18 electrons. These counts move charge from anions to cations, so they compare only between sites with like neighbours, and to about 0.03 electron."]}, "run_times": {"this_property": ["r²SCAN single point with electric field gradients, 2 runs (5 atoms, 800 eV cutoff): 32 s (1,372 k-points) and 54 s (2,916 k-points) on 4 vCPUs (Intel Xeon).", "r²SCAN single point (5 atoms, 686 k-points): 12 s on 4 vCPUs (Intel Xeon).", "Together these used 6.5 vCPU-minutes."]}}